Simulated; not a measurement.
{"formula": "Rb3Ag2NiCl9", "space_group": "P-3m1", "property": "band gap", "method": {"name": "HSE06, without phonons or spin–orbit coupling", "program": "dft", "known_error": "In our tests HSE06 left no gap in two magnets that are measured to have one of about 1 eV or more."}, "notes": ["The calculation keeps the crystal's symmetry, so it could miss a gap that needs orbitals or charges to order, or atoms to pair.", "The remaining notes are on the crystal's structure and ground state.", "r²SCAN+U+rVV10 can choose the wrong magnetic order, or give one to a crystal that really has none."], "caution": "The crystal's structure or ground state is in some doubt; see the notes after the results.", "values": {"band_gap_eV": 0.0, "sizes_of_the_largest_moments_within_atomic_spheres_μB": {"Ni": 1.6}}, "structure": {"cell": {"a": 7.04, "c": 8.64}, "sites": [["Rb", "1a", 0, 0, 0], ["Rb", "2d", "1/3", "2/3", 0.3371], ["Ag", "2d", "1/3", "2/3", 0.8283], ["Ni", "1b", 0, 0, 0.5], ["Cl", "3e", 0.5, 0, 0], ["Cl", "6i", 0.1598, 0.8402, 0.66]], "relaxed_in": "r²SCAN+U+rVV10 (U = 2.4 eV on Ni)", "starting_structure": "a calculated one from the Alexandria database"}, "ground_state": {"method": "r²SCAN+U+rVV10", "program": "dft", "energy_above_hull_meV_per_atom": 32, "band_gap_eV": 0.0, "magnetic_order": "antiferromagnetic"}, "notes_on_the_results": {"notes": ["The remaining notes are on the crystal's structure and ground state.", "The ground state's Fermi level lies about 0.5 eV below a gap of about 1.6 eV, with 4 holes between them for every 30 atoms.", "The crystal comes out as a metal with its U, which suits insulators: a U favours moments, and an order of charges or orbitals that would open a gap can be missed."]}, "run_times": {"this_property": ["HSE06 single point with band energies, 2 runs (30 atoms, 9 k-points, bands at 8 k-points, spin-polarised): 87 to 96 s each on 32 vCPUs (Intel Xeon).", "PBEsol+U single point, 2 runs (30 atoms, 4 k-points, spin-polarised): 17 to 20 s each on 4 vCPUs (Intel Xeon).", "PBEsol+U search for the lowest filling of the orbitals (30 atoms, 4 k-points, spin-polarised, light settings): 35 s on 4 vCPUs (Intel Xeon).", "Together these used 1.7 vCPU-hours."]}}